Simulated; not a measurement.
{"series": "The residual resistivity of TiSi2 (C49) as it loses its order", "what_changes": "the long-range chemical order, and lastly the lattice", "about": "These values are gathered from the members' own records, and the series may have further members that aren't given here. A pair of members is compared in the methods that have both. The methods disagree on it if two put it in opposite orders, each by more than any stated margin, and it's otherwise too close to tell if one is within that margin. Signs are counted likewise. A percentage is null where the mean size is within the margin. Agreement between methods doesn't show that they're right.", "quantities": [{"quantity": "the residual resistivity, in µΩ·cm", "methods_and_checks": ["The Kubo–Greenwood formula on plane-wave DFT in VASP, with our own extrapolation from an added scattering rate η to none, in three random supercells of about 200 sites, with their atoms at rest after relaxations by a learned potential and then PBEsol. The cells' scatter leaves a value unsure by several per cent or more, in all the methods alike, so close members' order is unsure. We didn't calculate whether a crystal would hold so much disorder. We compared about 680 of our results with about 3 defects for each 100 sites, in PBEsol, with the dilute limit by another method and program, which they needn't match exactly. In hosts with ample carriers, about 530 defects with no spin gave a median of 0.99 times that limit, with four fifths between 0.78 and 1.22 times, and all between 0.3 and 2.5. Another 70 weak scatterers, whose limit is under 5 µΩ·cm, gave 0.8 to 2.3 times, and 34 that were run with spin 0.2 to 1.9. In semimetals and other hosts with few carriers, 46 gave 0.1 to 3.3 times. That leaves out the cases that we call unresolved and ten whose guests lay in another place, and no larger amount was compared. The functionals share these errors, so their spread is no bound on them. This method narrowly passed its lab check on crystals. r²SCAN (or PBEsol, for three with moments) was off by a factor of 1.32 on average, where our limit for passing is 1.35, against the measured residual resistivities of 21 crystals with 2 to 26% of vacancies or solutes. It gave 0.6 to 1.3 times the measured value, but 3.5 times for one nitride whose perfect crystal is unstable. It put in the right order all ten pairs that differ only in amount, and whose measured values differ by over 20%. None had interstitials or exchanged atoms, and none was of NiAl, TiN, Ru, Mo, Rh or Ir."], "members": [{"member": "an order of 0.91", "r²SCAN": 133.0, "PBEsol": 137.0, "LDA": 138.0}, {"member": "an order of 0.75", "r²SCAN": 176.0, "PBEsol": 172.0, "LDA": 174.0}, {"member": "an order of 0.50", "note": "In the relaxation up to 39% of a cell's atoms on sites moved by over 0.6 Å, so the lattice has partly rebuilt itself, and the name says only how it began. A cell changed its shape by 11%, which a film's surroundings might not allow.", "r²SCAN": 156.0, "PBEsol": 152.0, "LDA": 153.0}], "agreement": {"margin": 2.0, "all methods": {"on_each_member's_sign": {"agree": 3, "disagree": 0}, "on_each_pair's_order": {"agree": 3, "disagree": 0}}, "PBEsol against r²SCAN": {"on_each_member's_sign": {"agree": 3, "disagree": 0}, "on_each_pair's_order": {"agree": 3, "disagree": 0}, "mean_difference": -1.33, "mean_absolute_difference_as_percent_of_the_mean_size": 2.6, "mean_absolute_difference_in_changes_between_members_as_percent_of_their_mean_size": 18.6}, "LDA against r²SCAN": {"on_each_member's_sign": {"agree": 3, "disagree": 0}, "on_each_pair's_order": {"agree": 3, "disagree": 0}, "mean_difference": 0.0, "mean_absolute_difference_as_percent_of_the_mean_size": 2.2, "mean_absolute_difference_in_changes_between_members_as_percent_of_their_mean_size": 18.6}}}]}